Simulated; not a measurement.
{"formula": "SrPdIn", "space_group": "Pnma", "property": "pair of antisites", "of": {"defect": "In and Pd on each other's sites", "charge": 0}, "method": {"name": "r²SCAN supercell, relaxed in a fixed cell", "program": "dft", "known_error": "It wasn't checked against measurement; in our tests larger cells changed it by up to 0.52 eV, and may change it by more where the two atoms aren't neighbours or leave their sites."}, "notes": ["Two nearby atoms of unlike elements, from among In, Pd and Sr, were exchanged in a supercell of 48 atoms that repeats every 11.5 Å, and all atoms were relaxed in the fixed cell."], "values": {"energy_to_exchange_two_nearby_atoms_eV": 1.12}, "structure": {"cell": {"a": 7.65, "b": 4.538, "c": 8.61}, "sites": [["Sr", "4c", 0.0334, 0.25, 0.179], ["Pd", "4c", 0.2782, 0.25, 0.877], ["In", "4c", 0.144, 0.25, 0.5626]], "relaxed_in": "r²SCAN", "starting_structure": "a calculated one from the Materials Project"}, "ground_state": {"method": "r²SCAN", "program": "dft", "energy_above_hull_meV_per_atom": 0, "magnetic_order": "none"}, "notes_on_the_results": {"notes": ["The cheapest pair that stays exchanged is In–Pd (2.90 Å), whose exchange takes 1.12 eV.", "The mean distance to the atoms that were nearest to each site goes from 2.85 to 2.88 Å with Pd on In's site (1 In and 3 Pd) and from 2.85 to 2.95 Å with In on Pd's site (1 Pd and 3 In, which end at 2.82 to 2.99 Å).", "A learned potential (PET-OMat) gave DFT its first guesses, and found no other low minimum by pushing the atoms around this pair, leaving aside any in which it goes back. Also relaxed: In–Pd (2.84 Å), at the same energy; In–Sr (3.63 Å), 0.63 eV higher; In–Sr (3.50 Å), 0.69 eV higher; In–Sr (3.46 Å), 0.76 eV higher; In–Sr (3.41 Å), 0.90 eV higher; Pd–Sr (4.29 Å), 3.52 eV higher. Part of that comparison is only on the relaxation's coarser k-points. Pd–Sr (3.20 Å), Pd–Sr (3.18 Å) and Pd–Sr (3.33 Å) don't count, since on relaxing one of the two atoms goes back to its own site."]}, "run_times": {"this_property": ["The learned potential PET-OMat, relaxations of a supercell with an antisite pair, 2 runs (48 atoms): 29 s (9 defect positions) and 34 s (1 defect position) on 16 vCPUs.", "r²SCAN relaxation in a fixed cell, 12 runs (48 atoms, 16 k-points): from 36 s (4 steps) to 3.1 min (16 steps) on 16 vCPUs (AMD EPYC), summing to 16 min.", "r²SCAN single point, 24 runs: from 15 s (12 atoms, 500 k-points) to 3.9 min (48 atoms, 5×5×5 k-mesh) on 16 vCPUs, summing to 38 min.", "r²SCAN single point (12 atoms, 64 k-points): 14 s on 4 vCPUs (AMD EPYC).", "Together these used 15 vCPU-hours.", "Its runs, timed or not, include those on the perfect crystal."]}}